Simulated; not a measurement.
{"step": "cyclo[C(CHC)CCCHCH]* → CCHCHC(C)CHC*", "face": "Rh(211)", "about": "Part of a network of reactions for the thermal atomic layer deposition of Rh on itself. The slab was cut from the crystal at rev-vdW-DF2's lattice (a = 3.811 Å), and is 8.4 Å thick, with its lowest 50% of atoms held. It has (111) terraces three atoms wide, between (100) steps. In rev-vdW-DF2's tests of this slab with Cl, CO and an adatom, a finer k-mesh than the energies' moved an energy of adsorption by up to 0.02 eV (1.3%), a wider cell (where the site was the same) by 0.006 eV (0.4%), and more held layers by 0.03 eV (1.7%), where the percentages are of those energies' mean size. The clean slab has no moment in rev-vdW-DF2, but r²SCAN+rVV10 has a magnetic state that is 2 meV an atom lower, which isn't used.", "method": "Plane-wave PAW DFT in our DFT code. rev-vdW-DF2 made the structures and vibrations, from starts that learned potentials proposed, and r²SCAN+rVV10, optB88-vdW and RPBE are single points on those structures. optB88-vdW is close kin to rev-vdW-DF2, so their agreement shows little, and RPBE has no dispersion, so it binds large fragments too weakly. A star marks what is adsorbed. Each fragment is alone in its cell on a clean face, where a film that grows is crowded and rough. Energies are electronic, with no zero-point energy unless they say so. The slab is Rh72, with its lowest 36 atoms held, in a cell of 1.07 nm² by 25 Å, with a dipole correction. Its k-mesh is 2×2 shifted for structures and 3×3 for energies, which are extrapolated from a Gaussian smearing of 0.2 eV. Each energy had a search for lower electronic states. rev-vdW-DF2's also tested for a magnet, and the other methods have spin only where it found one. Wavenumbers are with the slab held still, so by the reduced mass the stretch of a bond to one of its atoms is too low, by up to about half where that atom is much the lighter. Reactants and products are each at their lowest found, and apart, from runs that aren't among those timed here. Atoms count as bonded within 1.22 times the sum of their covalent radii plus 0.1 Å, and hollows of different stacking aren't told apart.", "search": "The learned potential PET-MAD began 18 scans and 40 guesses with the bonds half made, and refined the lowest, which it also tried at 24 other places. Another learned potential climbed from 32 copies of the lowest tops. DFT tried 3 of the lowest paths, and a lower one may exist. Moves between sites and conformers are taken to be faster than the step. One calculator jumped between all these structures, which is the likely cause of any warning on its trajectory's energy.", "known_errors": ["Against 15 barriers of small molecules on Ru, Rh, Ir and NiAl, derived from measurements (three are those of functionals that match molecular beams, one of them RPBE), the mean absolute error was 0.41 eV (46% of the mean size) in rev-vdW-DF2, 0.50 (55%) in r²SCAN+rVV10, 0.35 (39%) in optB88-vdW and 0.16 (18%) in RPBE. On average rev-vdW-DF2 put the 7 from the gas 0.56 eV (77%) too low, the 5 splittings on the surface 0.29 eV (31%) too low and the 3 recombinations 0.28 eV (22%) too high. In rev-vdW-DF2, 29 differences between them of over 0.2 eV (0.87 on average) were 58% off, and 86% had the right sign. So rev-vdW-DF2 missed our pass mark (0.2 eV and 25%, with differences under 50% off and 85% right in sign). RPBE met it. Trends between faces are barely tested. No measured case had a halogen, a precursor or a large ligand, or was on Mo or a silicide.", "A random 162 steps were searched again on PET-MAD alone, about three times as hard and from another seed. In rev-vdW-DF2 its top was over 0.1 eV lower (about 14% of a typical barrier) in 24, and that much higher in 11. Only 10 of the lower ones were converged saddles that lead to the products, and those were at most 0.5 eV lower.", "As a test of the program alone, VASP made r²SCAN+rVV10 single points on the same structures for 1099 steps of smaller fragments without spin. Its barriers differed from our DFT code's by a mean 0.004 eV (0.6% of their mean size), and by at most 0.03."], "outcome": "The top is a saddle that was converged on DFT's forces, with a negative curvature along its mode. DFT relaxations from its two sides gave the structures before and after it. Those could stop at 0.05 eV/Å, so either may be a shelf and no true minimum.", "top_above_the_reactants_eV": {"rev-vdW-DF2": 0.5, "r²SCAN+rVV10": 0.55, "optB88-vdW": 0.56, "RPBE": 0.55, "range": "0.06 eV, 11% of their mean size (0.06 eV without RPBE)"}, "reaction_energy_eV": {"rev-vdW-DF2": -0.38, "r²SCAN+rVV10": -0.46, "optB88-vdW": -0.39, "RPBE": -0.37, "range": "0.09 eV, 23% of their mean size (0.08 eV without RPBE)", "signs": "agree"}, "rates": {"about": "By transition-state theory, at kT/h over the highest in free energy of the top and the two sides, with no tunnelling, diffusion or count of equivalent paths. Where two fragments meet, a constant is per site, and is to be multiplied by both coverages. The adsorbate's atoms vibrate harmonically on a rigid slab, with imaginary modes and those under 50 cm⁻¹ raised to that, which understates the entropy of what is loosely bound.", "°C": [200, 300, 400], "forward": {"rev-vdW-DF2_zero_point_change_to_the_top_eV": -0.09, "rev-vdW-DF2_prefactor_over_the_top_at_300_°C_per_s": "8.3e+12", "log10_rate_constant_per_s": {"rev-vdW-DF2": [8.5, 9.3, 9.9], "r²SCAN+rVV10": [8.0, 8.9, 9.5], "optB88-vdW": [7.9, 8.8, 9.5], "RPBE": [8.0, 8.9, 9.5], "range": [0.6, 0.5, 0.4], "range_without_RPBE": [0.6, 0.5, 0.4]}}, "backward": {"rev-vdW-DF2_zero_point_change_to_the_top_eV": -0.08, "rev-vdW-DF2_prefactor_over_the_top_at_300_°C_per_s": "8.3e+12", "log10_rate_constant_per_s": {"rev-vdW-DF2": [4.3, 5.9, 7.0], "r²SCAN+rVV10": [3.0, 4.8, 6.0], "optB88-vdW": [3.6, 5.3, 6.4], "RPBE": [3.9, 5.5, 6.7], "range": [1.3, 1.1, 1.0], "range_without_RPBE": [1.3, 1.1, 1.0]}}}, "in_rev-vdW-DF2": {"apart": {"cyclo[C(CHC)CCCHCH]*": "C to 3 Rh; C to 1 Rh (×4); C to 2 Rh (×2)", "CCHCHC(C)CHC*": "C to 3 Rh (×2); C to 1 Rh (×3); C to 2 Rh"}, "along_the_path": {"before": {"eV_against_the_top_on_the_structures_mesh": -0.34, "parting_C5–C6_Å": 1.46, "bonded": "C to 3 Rh (×3); C to 1 Rh (×4)"}, "top": {"eV_against_the_top_on_the_structures_mesh": 0.0, "parting_C5–C6_Å": 1.86, "bonded": "C to 3 Rh (×3); C to 1 Rh (×3)"}, "after": {"eV_against_the_top_on_the_structures_mesh": -0.59, "parting_C5–C6_Å": 2.65, "bonded": "C to 3 Rh (×3); C to 1 Rh (×4)"}}, "at_the_top": {"bonds_to_the_slab_Å": {"C1–Rh(s)": [2.0, 2.01, 2.03], "C2–Rh(s)": [2.31], "C5–Rh(s)": [1.99, 2.0, 2.12], "C6–Rh(s)": [1.96, 2.03, 2.27], "C7–Rh(s)": [2.25], "C9–Rh(s)": [2.15]}, "own_bonds_Å": {"C1–C2": 1.47, "C2–C4": 1.47, "C4–C5": 1.46, "C5–C6": 1.86, "C6–C7": 1.46, "C4–C9": 1.44, "C7–C9": 1.47}, "bader_charge_e": -0.97, "bader_charges_e": {"C1": -0.32, "C2": -0.08, "C4": -0.01, "C5": -0.3, "C6": -0.29, "C7": -0.09, "C9": -0.08}, "work_function_eV": {"clean": 5.15, "with_it": 4.58}, "d_band_centre_of_the_bonded_atoms_when_clean_eV": -1.78, "largest_move_of_a_slab_atom_Å": 0.3, "wavenumbers_cm-1": "137i 206 256 303 321 358 383 426 458 475 501 560 580 647 680 722 750 806 907 971 1027 1039 1115 1153 1219 1247 1339 2975 2992 3066", "structure_Å": "C1 0.00 0.00 0.27; C2 -0.27 -1.13 1.17; H3 -0.87 -1.00 2.09; C4 0.88 -2.05 1.17; C5 1.97 -1.61 0.30; C6 2.94 -3.20 0.19; C7 2.34 -3.96 1.28; H8 3.02 -4.43 2.01; C9 1.08 -3.36 1.75; H10 0.61 -3.67 2.68; Rh(s) -0.63 -0.73 -1.50; Rh(s) -0.30 1.80 -0.54; Rh(s) 1.83 0.16 -0.58; Rh(s) -1.89 -2.35 0.07; Rh(s) 1.49 -2.50 -1.42; Rh(s) 3.97 -1.56 -0.43; Rh(s) 3.65 -4.17 -1.36; Rh(s) 2.15 -5.85 0.07; Rh(s) 0.02 -4.21 0.09"}}, "run_times": ["a search for a fragment's poses with the learned potential PET-MAD (82 atoms): 528 s on 16 vCPUs (AMD EPYC).", "a search for a step's saddles with the learned potential PET-MAD (82 atoms): 773 s on 16 vCPUs (Intel Xeon).", "rev-vdW-DF2 search for a saddle and its ends in our DFT code, with the learned potential PET-MAD choosing the steps, 2 runs (82 atoms): 540 to 1,533 s each on 16 vCPUs (AMD EPYC).", "rev-vdW-DF2 relaxation of a slab in our DFT code (72 atoms): 34 s on 16 vCPUs (AMD EPYC).", "rev-vdW-DF2 single point on a slab in our DFT code, with a search for lower electronic states, 3 runs (72 to 82 atoms): 25 to 363 s each on 16 vCPUs (AMD EPYC).", "r²SCAN+rVV10 single point on a slab in our DFT code, with a search for lower electronic states, 2 runs (72 to 82 atoms): 122 to 316 s each on 16 vCPUs (AMD EPYC, Intel Xeon).", "optB88-vdW single point on a slab in our DFT code, with a search for lower electronic states, 2 runs (72 to 82 atoms): 38 to 82 s each on 16 vCPUs (AMD EPYC, Intel Xeon).", "RPBE single point on a slab in our DFT code, with a search for lower electronic states, 2 runs (72 to 82 atoms): 29 to 69 s each on 16 vCPUs (AMD EPYC, Intel Xeon).", "searches for saddles and their ends with a learned potential, and not DFT (82 atoms): 30 s on one shared H100.", "rev-vdW-DF2 force constants of an adsorbate by finite differences in our DFT code, 2 runs (82 atoms): 527 to 547 s each on 16 vCPUs (AMD EPYC)."]}